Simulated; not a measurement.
{"material": "amorphous SiO₂/largely crystalline HfO₂ with an oxide layer of 75% Na and 25% Ta", "family": "dipole layers between amorphous silica and largely crystalline hafnia", "design": {"dopant": "Na", "codopant": "Ta", "share": 25}, "added_cations_1e14_per_cm2": {"Na": 5.44, "Ta": 1.81}, "method": "Learned potentials made this structure. NEP89 quenched the two films, and PET-MAD relaxed them, and then, with every mass set to 25 u, melted the middle of the stack at 5000 K, held it at 3200 K for 4.5 ps, cooled it to 1400 K in 9 ps and then to 100 K, and relaxed it. r²SCAN at 500 eV (PAW, Γ point, dipole correction) then relaxed it for up to 12 steps, towards 0.12 eV/Å. Atoms tagged 0 stayed where the potentials put them, and those tagged 2 moved as one body. The undoped stacks' and crystalline oxides' values were calculated beforehand in the DFT code, with the same PAW files. A threshold shift is the vacuum step of a blank, which is the same stack with a layer of HfO₂, less this stack's.", "check_against_measurements": "This method missed its check: for six elements, differences between mean shifts were 0.32 V off, where 0.25 was allowed and predicting no change gives 0.44. That supports a large change's direction, and not its size. The other quantities are unchecked. No measured shift was compared for Na.", "limits": "There is no silicon channel, gate metal or fixed charge, and the layer was put at the interface by hand. The potentials have no explicit long-range electrostatics. PET-MAD's energies favour large dipoles more than r²SCAN's do, so it probably exaggerates differences between layers. The slab's free faces can set its gap. The melt's height is fixed by an assumed volume for each oxide, which the added thickness mostly repeats.", "note": "This is one small glass. Its step scatters from glass to glass by 0.6 to 1.2 V, depending on the layer, so only the mean of many is a prediction. A state's shares are as the DFT code divides it among the atoms, and another division would give other shares.", "zero_of_the_shifts": "The blank only adds HfO₂ to HfO₂, which should shift nothing, yet its vacuum step lies 0.26 ± 0.05 V from that of the stack with no layer, for an unknown cause. So the zero of these shifts is unsure by about that much, and those from the blank were mostly more negative than the measured ones.", "threshold_shift_of_all_cells_V": {"mean": -1.334, "standard_error": 0.088, "cells": 127, "mean_from_the_stack_with_no_layer": -1.066}, "r2SCAN": {"vacuum_step_hafnia_less_silica_eV": 0.247, "slab_gap_eV": 3.373, "highest_filled_state_shares": {"Si": 0.0, "O": 0.92, "Hf": 0.05, "Ta": 0.0, "Na": 0.02}, "lowest_empty_state_shares": {"Si": 0.05, "O": 0.38, "Hf": 0.02, "Ta": 0.55, "Na": 0.01}, "threshold_shift_V": -1.874, "largest_force_left_eV_per_angstrom": 0.087, "dopants": {"Na": {"effective_coordination_number": 4.37, "oxygen_bond_angstrom": 2.369, "share_of_its_oxygens_on_Si": 0.71, "share_of_its_oxygens_on_Hf": 0.42}, "Ta": {"effective_coordination_number": 5.15, "oxygen_bond_angstrom": 1.95, "share_of_its_oxygens_on_Si": 0.44, "share_of_its_oxygens_on_Hf": 0.33}}, "Si_O_Si_bridges": 42, "oxygens_on_one_Si": 12, "O_O_bonds": 0}, "structure_from_the_learned_potentials": {"cell_angstrom": [10.5, 10.5, 29.0], "elements": "Si Si O O Si O O Si O Si Si Si O O O O Si Si O O O O Si O O O O O Si O Si O O O O O Si O Si O Si O O O O O O O O O Si O Si Si Si Si O Si O O O O O Si Si O O O O O O Si O O O O O O Hf O O O O O Hf O O Hf O Hf O O Hf O O O Hf Hf O Hf Hf O O Hf O O O O Hf Hf O Hf Hf Hf O O O O Hf O O O O O O O Hf O Hf Hf O O Hf O O O O Hf Hf Hf O Hf O O O Ta Ta O Na Na Na O O O Na Na O O Na O", "tags": "1001111011100101110100101010010110101001110001111110100011100001001110101122122121122222211111211212222112122221212111122211111121222121212111221111111111111111", "positions_angstrom": [[9.341, 6.642, 11.393], [10.06, 7.42, 6.537], [2.42, 7.739, 7.676], [3.64, 8.051, 10.03], [9.449, 1.642, 13.158], [0.606, 3.435, 9.734], [8.694, 6.346, 9.898], [6.4, 3.985, 7.084], [5.368, 9.831, 10.309], [4.044, 3.293, 17.095], [9.754, 2.256, 16.156], [7.18, 6.887, 6.231], [9.618, 8.591, 7.589], [5.176, 1.119, 12.517], [2.889, 2.609, 8.6], [7.789, 1.872, 13.314], [3.531, 0.752, 12.265], [7.792, 5.003, 9.67], [6.654, 5.325, 6.141], [10.138, 2.688, 12.09], [2.307, 5.9, 5.88], [6.117, 7.909, 5.5], [5.357, 4.552, 11.204], [0.992, 3.598, 7.074], [4.11, 4.177, 10.266], [8.722, 7.001, 5.671], [0.845, 10.018, 10.631], [6.251, 1.048, 8.648], [8.091, 9.01, 7.954], [9.924, 8.122, 11.472], [3.432, 8.661, 8.526], [1.041, 9.038, 13.377], [3.986, 1.695, 16.739], [0.709, 1.144, 8.521], [6.378, 5.428, 10.31], [4.889, 4.062, 7.653], [10.139, 3.869, 10.975], [2.571, 5.163, 8.354], [4.986, 8.916, 6.125], [2.692, 1.334, 13.42], [1.871, 0.345, 9.676], [5.031, 5.412, 12.511], [0.806, 8.001, 5.633], [0.138, 6.085, 7.298], [6.625, 2.439, 6.502], [6.205, 3.285, 11.693], [7.329, 1.009, 10.99], [10.389, 5.368, 11.562], [2.9, 1.064, 10.73], [8.61, 3.819, 10.426], [4.563, 8.748, 11.191], [2.778, 10.134, 8.518], [0.232, 9.419, 12.113], [1.266, 2.675, 8.409], [3.678, 4.028, 8.72], [6.469, 0.862, 7.023], [5.637, 7.885, 11.989], [6.58, 1.821, 12.19], [8.177, 6.525, 12.558], [7.447, 4.266, 8.283], [7.717, 10.283, 6.967], [4.834, 8.659, 7.732], [3.55, 8.438, 5.439], [6.664, 0.086, 9.863], [1.484, 5.181, 7.128], [7.299, 7.582, 7.717], [0.513, 2.117, 17.226], [7.89, 9.588, 9.448], [9.665, 0.173, 12.491], [5.354, 0.035, 6.098], [3.656, 9.581, 12.231], [2.321, 7.546, 6.061], [4.357, 9.416, 17.833], [4.197, 3.371, 18.724], [3.532, 4.269, 23.51], [5.977, 7.763, 23.558], [9.622, 9.572, 17.92], [6.297, 6.011, 21.746], [7.414, 0.764, 22.026], [6.893, 6.085, 17.634], [3.576, 6.008, 21.55], [8.967, 3.692, 16.242], [4.551, 7.772, 19.689], [8.83, 9.511, 21.549], [7.414, 4.262, 22.032], [8.784, 7.764, 23.507], [3.53, 0.764, 23.501], [2.165, 7.76, 22.028], [5.972, 0.759, 23.551], [2.105, 5.769, 15.951], [4.623, 0.707, 19.565], [1.794, 9.565, 17.965], [0.438, 9.491, 19.472], [2.535, 7.769, 16.14], [8.778, 0.766, 23.502], [7.06, 0.715, 19.991], [2.999, 7.808, 18.105], [10.078, 6.011, 23.135], [1.85, 7.783, 19.92], [2.165, 4.263, 22.032], [4.83, 9.509, 23.129], [6.296, 2.514, 21.743], [1.05, 9.512, 21.748], [7.999, 4.179, 17.945], [5.856, 7.543, 14.775], [5.976, 4.258, 23.561], [9.276, 5.584, 18.566], [8.824, 2.517, 21.549], [4.827, 6.01, 23.137], [2.162, 0.763, 22.03], [3.575, 2.519, 21.551], [0.464, 6.074, 19.542], [7.417, 7.761, 22.031], [5.72, 2.424, 19.626], [1.046, 6.011, 21.74], [1.943, 0.949, 19.746], [9.102, 2.845, 18.884], [9.861, 7.798, 19.598], [0.502, 2.436, 19.296], [8.782, 4.269, 23.507], [3.578, 9.509, 21.545], [1.045, 2.512, 21.74], [7.118, 9.484, 18.028], [7.054, 7.643, 19.853], [5.404, 3.97, 16.437], [9.938, 0.725, 19.769], [3.221, 0.517, 18.148], [9.125, 7.407, 16.27], [10.077, 9.511, 23.137], [5.728, 6.194, 19.39], [0.727, 7.759, 23.557], [0.721, 0.763, 23.559], [4.827, 2.512, 23.136], [4.43, 6.277, 17.671], [0.725, 4.259, 23.558], [1.248, 4.203, 19.925], [3.534, 7.762, 23.5], [5.725, 9.44, 19.447], [10.076, 2.512, 23.134], [8.511, 7.76, 17.986], [6.795, 5.261, 14.613], [8.377, 0.668, 18.374], [6.301, 9.51, 21.738], [8.824, 6.014, 21.549], [8.633, 1.129, 16.423], [5.481, 5.894, 15.964], [6.379, 6.586, 13.249], [2.691, 3.926, 16.56], [0.274, 8.854, 15.688], [9.23, 5.646, 14.897], [1.828, 3.063, 14.41], [0.862, 5.232, 14.695], [1.539, 6.227, 17.919], [6.699, 4.333, 19.824], [6.52, 1.952, 15.694], [9.469, 0.901, 10.1], [10.182, 1.976, 14.57], [3.943, 5.742, 15.017], [3.059, 8.886, 14.306], [6.812, 2.321, 18.0]]}, "structure_after_r2SCAN": {"cell_angstrom": [10.5, 10.5, 29.0], "elements": "Si Si O O Si O O Si O Si Si Si O O O O Si Si O O O O Si O O O O O Si O Si O O O O O Si O Si O Si O O O O O O O O O Si O Si Si Si Si O Si O O O O O Si Si O O O O O O Si O O O O O O Hf O O O O O Hf O O Hf O Hf O O Hf O O O Hf Hf O Hf Hf O O Hf O O O O Hf Hf O Hf Hf Hf O O O O Hf O O O O O O O Hf O Hf Hf O O Hf O O O O Hf Hf Hf O Hf O O O Ta Ta O Na Na Na O O O Na Na O O Na O", "tags": "1001111011100101110100101010010110101001110001111110100011100001001110101122122121122222211111211212222112122221212111122211111121222121212111221111111111111111", "positions_angstrom": [[9.251, 6.57, 11.424], [10.06, 7.42, 6.537], [2.42, 7.739, 7.676], [3.654, 8.018, 10.012], [9.308, 1.518, 13.082], [0.564, 3.398, 9.741], [8.633, 6.285, 9.91], [6.4, 3.985, 7.084], [5.315, 9.839, 10.29], [3.488, 2.903, 16.797], [9.359, 1.857, 16.059], [7.18, 6.887, 6.231], [9.618, 8.591, 7.589], [5.09, 1.081, 12.509], [2.889, 2.609, 8.6], [7.684, 1.819, 13.269], [3.451, 0.67, 12.269], [7.749, 4.947, 9.698], [6.654, 5.325, 6.141], [10.085, 2.617, 12.107], [2.307, 5.9, 5.88], [6.117, 7.909, 5.5], [5.271, 4.57, 11.207], [0.992, 3.598, 7.074], [4.047, 4.143, 10.27], [8.722, 7.001, 5.671], [0.773, 9.952, 10.553], [6.251, 1.048, 8.648], [8.091, 9.01, 7.954], [9.815, 8.058, 11.4], [3.432, 8.661, 8.526], [0.869, 9.021, 13.312], [3.402, 1.292, 16.546], [0.709, 1.144, 8.521], [6.311, 5.362, 10.268], [4.889, 4.062, 7.653], [10.089, 3.814, 10.994], [2.571, 5.163, 8.354], [4.986, 8.916, 6.125], [2.609, 1.203, 13.439], [1.822, 0.309, 9.66], [4.867, 5.552, 12.386], [0.806, 8.001, 5.633], [0.138, 6.085, 7.298], [6.625, 2.439, 6.502], [6.084, 3.321, 11.79], [7.232, 1.068, 10.952], [10.33, 5.319, 11.54], [2.822, 1.017, 10.739], [8.553, 3.746, 10.449], [4.566, 8.717, 11.187], [2.778, 10.134, 8.518], [0.102, 9.364, 12.016], [1.266, 2.675, 8.409], [3.678, 4.028, 8.72], [6.469, 0.862, 7.023], [5.698, 7.929, 11.979], [6.467, 1.828, 12.176], [8.092, 6.429, 12.579], [7.447, 4.266, 8.283], [7.717, 10.283, 6.967], [4.834, 8.659, 7.732], [3.55, 8.438, 5.439], [6.624, 0.075, 9.863], [1.484, 5.181, 7.128], [7.299, 7.582, 7.717], [0.054, 1.66, 17.187], [7.865, 9.591, 9.446], [9.496, 0.104, 12.304], [5.354, 0.035, 6.098], [3.61, 9.509, 12.217], [2.321, 7.546, 6.061], [3.675, 9.054, 17.596], [3.67, 3.089, 18.419], [2.813, 3.821, 23.254], [5.258, 7.315, 23.301], [8.966, 9.133, 17.689], [5.578, 5.564, 21.489], [6.695, 0.316, 21.769], [6.288, 5.622, 17.408], [2.857, 5.56, 21.293], [8.558, 3.287, 16.084], [3.896, 7.334, 19.414], [8.112, 9.063, 21.292], [6.695, 3.815, 21.775], [8.066, 7.316, 23.25], [2.812, 0.316, 23.244], [1.446, 7.313, 21.771], [5.253, 0.311, 23.294], [1.605, 5.425, 15.655], [3.934, 0.333, 19.301], [1.126, 9.136, 17.717], [-0.228, 9.042, 19.235], [1.982, 7.41, 15.88], [8.06, 0.318, 23.246], [6.38, 0.277, 19.72], [2.368, 7.417, 17.867], [9.36, 5.563, 22.878], [1.193, 7.346, 19.66], [1.446, 3.815, 21.775], [4.111, 9.061, 22.873], [5.577, 2.066, 21.487], [0.332, 9.064, 21.491], [7.412, 3.743, 17.688], [5.403, 7.291, 14.767], [5.257, 3.81, 23.305], [8.68, 5.143, 18.29], [8.105, 2.069, 21.293], [4.109, 5.562, 22.881], [1.443, 0.315, 21.773], [2.856, 2.071, 21.294], [-0.133, 5.635, 19.246], [6.698, 7.313, 21.774], [5.098, 2.001, 19.341], [0.327, 5.563, 21.484], [1.252, 0.471, 19.556], [8.467, 2.385, 18.643], [9.216, 7.335, 19.337], [-0.197, 1.98, 19.241], [8.064, 3.821, 23.251], [2.859, 9.061, 21.288], [0.326, 2.064, 21.484], [6.456, 9.061, 17.764], [6.383, 7.208, 19.584], [4.861, 3.552, 16.1], [9.229, 0.244, 19.573], [2.501, 0.143, 17.911], [8.444, 7.04, 15.982], [9.359, 9.063, 22.88], [5.083, 5.751, 19.136], [0.008, 7.311, 23.301], [0.002, 0.315, 23.302], [4.108, 2.064, 22.88], [3.842, 5.89, 17.362], [0.007, 3.811, 23.301], [0.624, 3.775, 19.682], [2.816, 7.314, 23.243], [5.048, 9.038, 19.178], [9.357, 2.064, 22.878], [7.862, 7.334, 17.733], [6.425, 5.031, 14.443], [7.742, 0.234, 18.127], [5.582, 9.062, 21.481], [8.105, 5.566, 21.292], [8.195, 0.746, 16.2], [4.934, 5.497, 15.724], [6.251, 6.547, 13.283], [2.168, 3.555, 16.21], [-0.232, 8.466, 15.517], [8.781, 5.18, 14.786], [1.444, 2.863, 14.087], [0.372, 4.937, 14.371], [0.954, 5.808, 17.623], [6.102, 3.891, 19.57], [5.922, 1.413, 15.483], [9.421, 0.934, 10.055], [9.993, 1.649, 14.532], [3.448, 5.399, 14.7], [2.813, 8.703, 14.273], [6.199, 1.869, 17.709]]}, "run_times": ["melt and quench of 2 cells with the learned potential PET-MAD, 64 runs (160 atoms): 1,994 to 6,026 s each on 4 vCPUs (AMD EPYC, Intel Xeon).", "r²SCAN relaxation, 127 runs (160 atoms): 106 to 1,113 s each on 16 vCPUs (AMD EPYC, Intel Xeon).", "HSE06 single point, 4 runs (160 atoms): 590 to 739 s each on 16 vCPUs (AMD EPYC, Intel Xeon)."]}